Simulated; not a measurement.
{"solid": "Nb3Si2", "about": "A crystal that was tested as a rival to conductors in their atomic layer deposition. It may be unstable, or no solid at these temperatures. It was relaxed from a database's structure, with no shaking. No other forms were searched, so this needn't be the lowest or the usual one.", "method": "Plane-wave PAW DFT, with no Hubbard U or spin–orbit coupling. rev-vdW-DF2 made the structures, and the other functionals are single points on those. Each energy had a search for lower electronic states, and is extrapolated to no smearing. optB88-vdW is close kin to rev-vdW-DF2, so their agreement shows little, and RPBE has no dispersion, which leaves layered and molecular crystals strained or unbound. Every functional's thermal terms come from rev-vdW-DF2's harmonic phonons (by phonopy), at a fixed volume, with no electronic, magnetic or configurational entropy. Melting, sublimation and other changes of phase are ignored.", "lab_check": "Against 26 measured enthalpies of formation of silicides and aluminides, the mean absolute error was 0.032 eV an atom (5.9% of the mean size) in rev-vdW-DF2, 0.046 (8.6%) in r²SCAN+rVV10, 0.049 (9.1%) in optB88-vdW and 0.026 (4.8%) in RPBE. In rev-vdW-DF2, 226 differences between them of over 0.1 eV an atom (0.29 on average) were 15% off, and 100% had the right sign. So rev-vdW-DF2 met our pass mark (0.07 eV an atom and 15%, with differences under 50% off and 85% right in sign). Other solids weren't checked.", "formation_in_eV_an_atom": {"from": "solid Nb and solid Si", "static_energy": {"rev-vdW-DF2": -0.625, "r²SCAN+rVV10": -0.72, "optB88-vdW": -0.559, "RPBE": -0.645}, "agreement_on_that": "The methods agree on the sign, and range over 0.16 eV an atom, or 25% of their mean.", "enthalpy_at_298_K": {"rev-vdW-DF2": -0.624, "r²SCAN+rVV10": -0.719, "optB88-vdW": -0.558, "RPBE": -0.644}, "free_energy_at_200_°C": {"rev-vdW-DF2": -0.602, "r²SCAN+rVV10": -0.697, "optB88-vdW": -0.536, "RPBE": -0.622}, "free_energy_at_300_°C": {"rev-vdW-DF2": -0.598, "r²SCAN+rVV10": -0.692, "optB88-vdW": -0.531, "RPBE": -0.617}, "free_energy_at_400_°C": {"rev-vdW-DF2": -0.593, "r²SCAN+rVV10": -0.687, "optB88-vdW": -0.526, "RPBE": -0.612}}, "in_rev-vdW-DF2": {"space_group": "P4/mbm (127)", "volume_in_Å³_an_atom": 15.89, "shortest_distances_in_Å": {"Nb–Nb": 3.05, "Nb–Si": 2.593, "Si–Si": 2.436}, "structure": {"cell": {"a_Å": 6.736, "b_Å": 6.736, "c_Å": 3.502, "alpha": 90.0, "beta": 90.0, "gamma": 90.0}, "fractional_positions": "Nb 0.5000 0.5000 0.0000; Nb 0.0000 0.0000 0.0000; Nb 0.6714 0.1714 0.5000; Nb 0.3286 0.8286 0.5000; Nb 0.1714 0.3286 0.5000; Nb 0.8286 0.6714 0.5000; Si 0.1279 0.6279 0.0000; Si 0.8721 0.3721 0.0000; Si 0.6279 0.8721 0.0000; Si 0.3721 0.1279 0.0000"}, "phonons": {"atoms_in_the_supercell": 40, "highest_in_cm⁻¹_with_no_LO–TO_splitting": 456, "zero_point_energy_in_eV_an_atom": 0.045, "entropy_at_298_K_in_J/K_a_mole_of_formula_units": 126.3}}, "run_times": ["rev-vdW-DF2 relaxation of a crystal (10 atoms): 8 s on 16 vCPUs (AMD EPYC).", "rev-vdW-DF2 single point, with a search for lower electronic states (10 atoms): 17 s on 16 vCPUs (AMD EPYC).", "r²SCAN+rVV10 single point, with a search for lower electronic states (10 atoms): 45 s on 16 vCPUs (AMD EPYC).", "optB88-vdW single point, with a search for lower electronic states (10 atoms): 18 s on 16 vCPUs (AMD EPYC).", "RPBE single point, with a search for lower electronic states (10 atoms): 13 s on 16 vCPUs (AMD EPYC).", "rev-vdW-DF2 forces for phonopy's finite displacements, in the DFT code (40 atoms): 60 s on 16 vCPUs (AMD EPYC)."]}